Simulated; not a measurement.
{"formula": "ScF3", "space_group": "P6/mmm", "property": "Bader charges", "method": {"name": "r²SCAN, with Bader's analysis of the density", "program": "our DFT code", "known_error": "In our tests on over 100 crystals, our DFT code's and VASP's mean charges of an element differed by 0.01 e in the median, and by about 0.3 e at most, in perchlorates, where our DFT code's match a calculation with all the electrons."}, "notes": ["A Bader charge is not an oxidation state: in a salt it's usually smaller, and in an alloy it also counts how the atoms share the space.", "Our own script averages the atoms' charges, and gives any maximum of the density on a bond between two like atoms of a non-metal or metalloid to those atoms.", "The remaining notes are on the crystal's structure and ground state.", "A real form can lie above another if it is made at high pressure or temperature. DFT can also misrank two forms, as r²SCAN puts rutile above anatase, and hcp Co above bcc.", "The gap of a halide in r²SCAN is typically 25 to 35% too narrow, by our tests."], "structure": {"cell": {"a": 7.832, "c": 4.031}, "sites": [["Sc", "3f", 0.5, 0, 0], ["F", "3g", 0.5, 0, 0.5], ["F", "6l", 0.2141, 0.4282, 0]], "relaxed_in": "r²SCAN", "starting_structure": "a measured one from the Crystallography Open Database"}, "values": {"mean_charges_e": {"Sc": 2.29, "F": -0.76}, "mean_basin_volumes_Å3": {"Sc": 8.2, "F": 16.5}}, "ground_state": {"method": "r²SCAN", "program": "our DFT code", "energy_above_hull_meV_per_atom": 9, "magnetic_order": "none"}, "notes_on_the_results": {"notes": ["The basins leave out 19% of the cell, where the density is under 0.001 electrons per bohr³.", "The remaining notes are on the crystal's structure and ground state.", "The crystal lies 9 meV per atom above another structure of this formula, a measured one (COD 4127282) in space group Pm-3m."]}, "run_times": {"this_property": ["Our DFT code, r²SCAN single point with Bader charges (12 atoms, 225 k-points): 7 s on 4 vCPUs (AMD EPYC)."]}}